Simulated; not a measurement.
{"formula": "EuPdAu4", "space_group": "R3m", "property": "relaxed structure and formation energy", "method": {"name": "r²SCAN", "program": "dft", "known_error": "On alloys and other crystals with few anions or none in our tests, it missed measured formation enthalpies by 0.05 eV per atom and volumes by 1.5% on average. Its competing phases and elements may have used any of our builds. Put on one zero, their energies agreed within 0.13 meV per atom in nine of ten, but about one magnetic run in fifty ended in another state."}, "notes": ["A learned potential took the relaxation's first steps, and DFT finished it. No distortion of lower symmetry was looked for, except any that an order of spins or orbitals brings, so the crystal may be unstable against one.", "The values with spin–orbit coupling rest on a further run, with no atom moved and the spins started along c. All the others leave it out.", "The hull is built from a list of measured and predicted phases of these elements, in the same method. Most of those were relaxed by a learned potential and then loosely by DFT, which in a few left the potential's cell as it was.", "In our tests the cohesive energies of 22 transition metals missed by 0.4 eV per atom on average, and a compound carries its elements' errors in proportion.", "The states at the Fermi level are averaged over about 0.1 eV.", "A label such as Au1 counts that element's sites, in the structure's order.", "r²SCAN puts Eu's filled 4f levels too high, which narrows the gap of a compound of divalent Eu or closes it, and its volume can be 5% too small.", "r²SCAN can choose the wrong magnetic order in a metal."], "caution": "Some of these results are doubtful; see the notes after them.", "values": {"formation_energy_eV_per_atom": -0.548, "energy_above_hull_meV_per_atom": 0, "cohesive_energy_eV_per_atom": 3.88, "band_gap_eV": 0.0, "states_at_fermi_level_per_eV_per_atom": 0.4, "unenhanced_sommerfeld_coefficient_mJ_per_K2_per_mol_of_atoms": 0.95, "density_g_per_cm3": 14.79, "volume_Å3_per_atom": 19.58, "magnetic_order": "ferromagnetic", "kind_of_order_is_decided_in_this_method": true, "net_moment_μB_per_formula_unit": 6.88, "formation_energy_with_spin_orbit_eV_per_atom": -0.551, "band_gap_with_spin_orbit_eV": 0.0, "states_at_fermi_level_with_spin_orbit_per_eV_per_atom": 0.61, "dimensions_of_bonding": 3, "is_polar": true, "nearest_neighbours_Å": {"Au–Au": 2.73, "Pd–Au": 2.74, "Eu–Au": 3.21}, "neighbours": {"Eu": "13 Au at 3.21 to 3.41 Å and 3 Pd at 3.22 Å", "Pd": "9 Au (3 at 2.74, 3 at 2.76 and 3 at 3.22 Å) and 3 Eu at 3.22 Å [icosahedron]", "Au1": "3 Pd at 3.22 Å, 9 Au at 3.22 Å and 4 Eu (3 at 3.35 and 1 at 3.41 Å)", "Au2": "7 Au (2 at 2.73, 2 at 2.75 and 3 at 3.22 Å), 2 Pd at 2.74 and 2.76 Å and 3 Eu (1 at 3.21 and 2 at 3.23 Å) [icosahedron]"}, "lowest_mixture_of_other_formulas": [{"formula": "EuPdAu5", "space_group": "P4/nmm", "share_of_atoms": 0.583, "formation_energy_eV_per_atom": -0.464, "structure_is_by_analogy": true}, {"formula": "EuPd2Au3", "space_group": "P6/mmm", "share_of_atoms": 0.25, "formation_energy_eV_per_atom": -0.552, "structure_is_by_analogy": true}, {"formula": "EuAu3", "space_group": "Cmcm", "share_of_atoms": 0.167, "formation_energy_eV_per_atom": -0.678, "structure_is_by_analogy": true}], "energy_above_that_mixture_meV_per_atom": -26}, "structure": {"cell": {"a": 5.488, "c": 13.512}, "sites": [["Eu", "3a", 0, 0, 0], ["Pd", "3a", 0, 0, 0.374], ["Au", "3a", 0, 0, 0.7479], ["Au", "9b", 0.1672, 0.8328, 0.2066]], "relaxed_in": "r²SCAN", "before_relaxation": {"source": "a calculated one, made by putting other elements into a structure from the Materials Project or the Crystallography Open Database and relaxing it with the learned potential PET-OMat", "space_group": "R3m", "cell": {"a": 5.517, "c": 13.676}, "sites": [["Eu", "3a", 0, 0, 0], ["Pd", "3a", 0, 0, 0.3736], ["Au", "3a", 0, 0, 0.7466], ["Au", "9b", 0.1671, 0.8329, 0.2064]]}}, "notes_on_the_results": {"notes": ["The formation energy is relative to distorted bcc Eu (antiferromagnetic in r²SCAN), fcc Pd (ferromagnetic in r²SCAN, unlike the real metal; the moments lower that metal by about 10 meV per Pd atom) and fcc Au.", "Another structure of this formula, one built by analogy with a form of EuPdCu₄, in space group P-6m2, lies 20 meV per atom above the crystal.", "The relaxed crystal is itself among the listed phases, one from our own calculations.", "Spin–orbit coupling's change in the states at the Fermi level is so large that it may come from a sharp peak in the density of states, and is then unreliable."]}, "run_times": {"relaxation_and_ground_state": ["r²SCAN single point, 7 runs (spin-polarised): from 13 s (6 atoms, 108 k-points) to 47 s (6 atoms, 1,024 k-points) on 4 vCPUs (Intel Xeon), summing to 3.7 min.", "r²SCAN single point, 3 runs (12 atoms, spin-polarised): from 31 s (200 k-points, light settings) to 42 s (216 k-points, light settings) on 16 vCPUs (Intel Xeon), summing to 1.8 min.", "r²SCAN relaxation (6 atoms, 7×7×7 k-mesh, spin-polarised, 4 steps): 14 s on 16 vCPUs (Intel Xeon).", "r²SCAN single point with band energies (6 atoms, 1,024 k-points, bands at 189 k-points, spin-polarised): 49 s on 16 vCPUs (Intel Xeon).", "r²SCAN single point with density of states (6 atoms, 196 k-points, 1,568-point k-mesh for the density of states, spin-polarised): 19 s on 16 vCPUs (Intel Xeon).", "r²SCAN+SOC single point with density of states (6 atoms, 196 k-points, 1,568-point k-mesh for the density of states): 54 s on 16 vCPUs (Intel Xeon).", "Together these used 80 vCPU-minutes."]}}